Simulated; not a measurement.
{"formula": "BaSn2O3", "space_group": "C2/c", "property": "Seebeck coefficient against doping and temperature", "of": {"carriers": "electrons"}, "method": {"name": "Boltzmann equation at a constant relaxation time, on HSE06's bands with spin–orbit coupling, as our own script fitted them to its levels and r²SCAN's", "program": "The DFT code and BoltzTraP2 26.3.1", "known_error": "In our only tests with gaps over 1 eV in r²SCAN, on three oxides and TiCoSb, whose gaps reach 2.2 eV, it fell short of all 14 measured coefficients, typically by a third. Our checks add no k-points between the lines that a note describes, so a value can occasionally be off by several times what they show, above all where many bands cross near an edge, as in a supercell."}, "notes": ["Each mass is that of one parabolic band with as many electrons and the same conductivity or Seebeck coefficient.", "While one sign of carrier conducts, the coefficient depends on how the relaxation time changes with energy, and not on its length. The second set of values has scattering in proportion to the density of states, which in doped crystals missed measurements by more, nearly always falling short, and sometimes had the wrong sign.", "The highest power factor is sought among the dopings of 10¹⁷ to 10²¹ per cm³ that give the coefficient the carriers' own sign, and leave the Fermi level within 0.5 eV of the gap.", "Doping only moves the Fermi level in the static crystal's bands, which is crude at 10²¹ per cm³. Phonon drag and polarons are left out, and whether the crystal can be so doped or so heated isn't calculated.", "The remaining notes are on the crystal's structure and ground state.", "The gap in r²SCAN is typically 20 to 30% too narrow, by our tests."], "caution": "Some of these results are doubtful; see the notes after them.", "values": {"net_doping_per_cm3": [1e+18, 1e+19, 1e+20, 1e+21], "seebeck_coefficient_microvolt_per_K": {"300 K": [-577, -379, -182, -32], "600 K": [-639, -440, -242, -61], "900 K": [-672, -474, -276, -84]}, "seebeck_coefficient_with_scattering_by_density_of_states_microvolt_per_K": {"300 K": [-569, -371, -177, -25], "600 K": [-631, -433, -235, -49], "900 K": [-662, -464, -265, -70]}, "seebeck_coefficient_by_axis_microvolt_per_K": {"best conducting": {"300 K": [-574, -376, -180, -28], "600 K": [-634, -436, -238, -52], "900 K": [-665, -466, -268, -70]}, "second": {"300 K": [-580, -382, -186, -35], "600 K": [-644, -445, -248, -68], "900 K": [-680, -481, -283, -94]}, "third": {"300 K": [-583, -385, -190, -53], "600 K": [-660, -461, -265, -105], "900 K": [-714, -517, -321, -146]}}, "conductivity_over_relaxation_time_1e18_per_ohm_m_s": {"300 K": [0.045, 0.45, 4.4, 40], "600 K": [0.043, 0.43, 4.3, 38], "900 K": [0.041, 0.41, 4.1, 36]}, "conductivity_over_relaxation_time_by_axis_1e18_per_ohm_m_s": {"best conducting": {"300 K": [0.077, 0.77, 7.5, 62], "600 K": [0.072, 0.71, 7.0, 59], "900 K": [0.066, 0.66, 6.5, 54]}, "second": {"300 K": [0.055, 0.55, 5.5, 53], "600 K": [0.055, 0.55, 5.4, 52], "900 K": [0.054, 0.54, 5.3, 51]}, "third": {"300 K": [0.0026, 0.026, 0.26, 3.2], "600 K": [0.0028, 0.028, 0.28, 3.5], "900 K": [0.0031, 0.031, 0.31, 3.9]}}, "undoped_seebeck_coefficient_microvolt_per_K": {"900 K": -62}, "undoped_seebeck_coefficient_with_scattering_by_density_of_states_microvolt_per_K": {"900 K": 57}, "undoped_seebeck_coefficient_by_axis_microvolt_per_K": {"best conducting": {"900 K": 708}, "second": {"900 K": -731}, "third": {"900 K": -299}}, "undoped_conductivity_over_relaxation_time_1e18_per_ohm_m_s": {"900 K": 0.00031}, "undoped_conductivity_over_relaxation_time_by_axis_1e18_per_ohm_m_s": {"best conducting": {"900 K": 0.00036}, "second": {"900 K": 0.00033}, "third": {"900 K": 0.00026}}, "undoped_carriers_of_each_sign_per_cm3": {"900 K": 4000000000000000.0}, "fermi_level_above_the_conduction_band_bottom_eV": {"300 K": [-0.12, -0.06, 0.01, 0.22], "600 K": [-0.28, -0.16, -0.03, 0.21], "900 K": [-0.45, -0.27, -0.08, 0.2]}, "conductivity_mass_in_electron_masses": {"300 K": [0.63, 0.63, 0.64, 0.71], "600 K": [0.66, 0.66, 0.66, 0.74], "900 K": [0.69, 0.69, 0.69, 0.78]}, "seebeck_mass_in_electron_masses": {"300 K": [1.9, 1.9, 1.8, 1.1], "600 K": [1.5, 1.5, 1.5, 1.0], "900 K": [1.3, 1.3, 1.3, 0.98]}, "highest_power_factor_over_relaxation_time_1e10_W_per_m_K2_s": {"300 K": 15, "600 K": 29, "900 K": 40}, "doping_at_that_power_factor_per_cm3": {"300 K": 1e+20, "600 K": 2e+20, "900 K": 3e+20}, "seebeck_coefficient_at_that_power_factor_microvolt_per_K": {"300 K": -167, "600 K": -171, "900 K": -174}, "gap_of_these_bands_eV": 1.73}, "structure": {"cell": {"a": 5.69, "b": 10.822, "c": 8.15, "beta": 90.79}, "sites": [["Ba", "4e", 0, 0.0126, 0.25], ["Sn", "8f", 0.0063, 0.3238, 0.5065], ["O", "4e", 0, 0.6283, 0.25], ["O", "8f", 0.1341, 0.1419, 0.5191]], "relaxed_in": "r²SCAN", "starting_structure": "a calculated one from the Open Quantum Materials Database"}, "ground_state": {"method": "r²SCAN", "program": "dft", "energy_above_hull_meV_per_atom": 83, "magnetic_order": "none"}, "notes_on_the_results": {"notes": ["The bands are r²SCAN's, corrected by a fit to HSE06's own levels at 40 k-points. Near the edges the fit misses a point that is left out of it by about 1 meV, on average.", "The bands have a gap of 1.73 eV, against a gap of 1.37 eV in r²SCAN with spin–orbit coupling.", "Within 0.3 eV of their bottom, the conduction bands have minima at the zone-boundary point k = (0.5, 0.5, −0.5) (one valley) and at the zone-boundary point k = (0.5, 0.5, −0.5) (one valley). Here k is in the reciprocal axes of the conventional cell. Valleys with a barrier of under 15 meV between them count as one. Where two bands cross, the interpolation can make the crossing look like a valley.", "The sums count the calculated bands' states within 1.2 eV of the band edges, with BoltzTraP2's limit on the Fermi function's argument (fd._FD_XMAX) set to 60. For the second set, our script finds the mean squared velocity at each energy in bins of 0.005 meV, on up to eight randomly shifted k-meshes.", "BoltzTraP2 interpolated the bands from 2,308 k-points that symmetry leaves distinct, and misses further points near the edges by about 1 meV. The crystal's lattice planes lie up to 8.1 Å apart, so each k-point near a band edge was put on a line of 16 across the zone, at right angles to those planes. As a check, the sums were repeated with lines of half as many, and with a Fourier series that is smoother from one line to the next, each time with other random shifts. That changes the given tables of Seebeck coefficients and conductivities by 2% or less, with a coefficient's size taken as at least 86 μV/K and at most 500.", "The undoped values hang on the gap, and the coefficient above all on the assumption that electrons and holes have the same relaxation time. At 900 K the two sets disagree even in its sign, so the bands alone don't settle it. At 900 K they hold only for a perfect crystal, since a real one's defects can outnumber so few carriers. At 300 and 600 K so few carriers cross the gap that they aren't given.", "The values without an axis are for grains of all orientations side by side. In so low a symmetry the axes are the conductivity's principal ones, which are found anew at each doping and temperature. It can conduct under 5% as well along the third as it does at best, so the coefficient there is of little use.", "The remaining notes are on the crystal's structure and ground state.", "The crystal's relaxation began in space group P-1 with 12 atoms in the primitive cell, and ended within 0.03 Å of the higher symmetry of space group C2/c."]}, "run_times": {"this_property": ["r²SCAN+SOC single point with band energies, 9 runs (12 atoms, 48 k-points): from 12 s (bands at 10 k-points) to 49 s (bands at 102 k-points) on 16 vCPUs (AMD EPYC), summing to 5.0 min.", "Gaussian-process model of a hybrid's correction to the bands, 3 runs: 1 to 2 s each on 4 vCPUs, summing to 5 s.", "HSE06+SOC single point with band energies, 2 runs (12 atoms, 18 k-points, light settings): 86 s (bands at 12 k-points) and 88 s (bands at 18 k-points) on 16 vCPUs (AMD EPYC).", "r²SCAN+SOC single point with band energies, 13 runs (12 atoms, 48 k-points): from 33 s to 2.0 min (both of those: bands at 130 k-points) on 16 vCPUs (Intel Xeon), summing to 17 min.", "BoltzTraP2, band interpolation and Boltzmann transport, 3 runs (12 atoms, 5 bands): from 35 s to 52 s (both of those: 2,308 irreducible k-points) on 4 vCPUs (AMD EPYC), summing to 2.0 min.", "BoltzTraP2, band interpolation and search for valleys (12 atoms, 5 bands, 625 irreducible k-points): 8 s on 4 vCPUs (AMD EPYC).", "Together these used 6.7 vCPU-hours."]}}